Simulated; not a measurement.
{"formula": "Th2N2Te", "space_group": "I4/mmm", "property": "Seebeck coefficient against doping and temperature", "of": {"carriers": "holes"}, "method": {"name": "Boltzmann equation at a constant relaxation time, on HSE06's bands with spin–orbit coupling, as our own script fitted them to its levels and r²SCAN's", "program": "The DFT code and BoltzTraP2 26.3.1", "known_error": "In our only tests with gaps over 1 eV in r²SCAN, on three oxides and TiCoSb, whose gaps reach 2.2 eV, it fell short of all 14 measured coefficients, typically by a third."}, "notes": ["BoltzTraP2 interpolated the bands from 240 k-points that symmetry leaves distinct, and misses further points near the edges by about 1 meV.", "Each mass is that of one parabolic band with as many holes and the same conductivity or Seebeck coefficient.", "The values without an axis are for grains of all orientations side by side.", "While one sign of carrier conducts, the coefficient depends on how the relaxation time changes with energy, and not on its length. The second set of values has scattering in proportion to the density of states, which in doped crystals missed measurements by more, nearly always falling short, and sometimes had the wrong sign.", "Doping only moves the Fermi level in the static crystal's bands, which is crude at 10²¹ per cm³. Phonon drag and polarons are left out, and whether the crystal can be so doped or so heated isn't calculated.", "The remaining notes are on the crystal's structure and ground state.", "The gap in r²SCAN is typically 20 to 30% too narrow, by our tests.", "With spin–orbit coupling a gap in r²SCAN is usually too narrow, so it needn't be nearer the real one than the gap without."], "values": {"net_doping_per_cm3": [1e+18, 1e+19, 1e+20, 1e+21], "seebeck_coefficient_microvolt_per_K": {"300 K": [376, 190, 72, 39], "600 K": [493, 301, 154, 75], "900 K": [586, 392, 222, 105]}, "seebeck_coefficient_with_scattering_by_density_of_states_microvolt_per_K": {"300 K": [317, 135, 13, 14], "600 K": [408, 215, 55, 21], "900 K": [473, 277, 103, 28]}, "seebeck_coefficient_by_axis_microvolt_per_K": {"a": {"300 K": [375, 188, 70, 39], "600 K": [490, 298, 151, 76], "900 K": [583, 389, 220, 108]}, "c": {"300 K": [386, 201, 87, 37], "600 K": [516, 324, 173, 68], "900 K": [606, 410, 234, 89]}}, "conductivity_over_relaxation_time_1e18_per_ohm_m_s": {"300 K": [0.078, 0.75, 5.8, 42], "600 K": [0.065, 0.63, 5.4, 41], "900 K": [0.055, 0.54, 5.0, 39]}, "conductivity_over_relaxation_time_by_axis_1e18_per_ohm_m_s": {"a": {"300 K": [0.1, 1.0, 7.6, 54], "600 K": [0.086, 0.84, 7.0, 52], "900 K": [0.072, 0.71, 6.4, 49]}, "c": {"300 K": [0.024, 0.24, 2.2, 20], "600 K": [0.023, 0.23, 2.2, 19], "900 K": [0.021, 0.21, 2.1, 17]}}, "fermi_level_below_the_valence_band_top_eV": {"300 K": [-0.05, 0.02, 0.16, 0.41], "600 K": [-0.16, -0.04, 0.13, 0.4], "900 K": [-0.31, -0.13, 0.08, 0.38]}, "conductivity_mass_in_electron_masses": {"300 K": [0.36, 0.38, 0.49, 0.67], "600 K": [0.43, 0.44, 0.52, 0.69], "900 K": [0.51, 0.52, 0.57, 0.73]}, "seebeck_mass_in_electron_masses": {"300 K": [0.4, 0.41, 0.54, 1.3], "600 K": [0.5, 0.51, 0.68, 1.3], "900 K": [0.68, 0.7, 0.83, 1.3]}, "highest_power_factor_over_relaxation_time_1e10_W_per_m_K2_s": {"300 K": 7.2, "600 K": 23, "900 K": 43}, "doping_at_that_power_factor_per_cm3": {"300 K": 6e+20, "600 K": 7e+20, "900 K": 9e+20}, "seebeck_coefficient_at_that_power_factor_microvolt_per_K": {"300 K": 52, "600 K": 88, "900 K": 112}, "with_a_coefficient_of_at_least_100_microvolt_per_K": {"highest_power_factor_over_relaxation_time_1e10_W_per_m_K2_s": {"300 K": 2.9, "600 K": 23}, "doping_at_that_power_factor_per_cm3": {"300 K": 2e+19, "600 K": 5e+20}, "seebeck_coefficient_at_that_power_factor_microvolt_per_K": {"300 K": 135, "600 K": 100}}, "gap_of_these_bands_eV": 1.94}, "structure": {"cell": {"a": 4.103, "c": 13.177}, "sites": [["Th", "4e", 0, 0, 0.3364], ["N", "4d", 0, 0.5, 0.25], ["Te", "2a", 0, 0, 0]], "relaxed_in": "r²SCAN", "starting_structure": "a measured one from the Crystallography Open Database"}, "ground_state": {"method": "r²SCAN", "program": "dft", "energy_above_hull_meV_per_atom": 0, "magnetic_order": "none"}, "notes_on_the_results": {"notes": ["The bands are r²SCAN's, corrected by a fit to HSE06's own levels at 57 k-points. Near the edges the fit misses a point that is left out of it by about 7 meV, on average.", "The bands have a gap of 1.94 eV, against a gap of 1.76 eV in r²SCAN with spin–orbit coupling. HSE06 places f bands only roughly, so these results would be unreliable if the narrow f bands of Th lay near a band edge, which this calculation doesn't tell.", "Within 0.3 eV of their top, the valence bands have maxima at Γ (one valley).", "The highest power factor is sought among the dopings of 10¹⁷ to 10²¹ per cm³ that give the coefficient the carriers' own sign, and leave the Fermi level within 0.5 eV of the gap. At 300 and 600 K its coefficient is under 100 μV/K in size, so the carriers' own conduction of heat would leave a poor thermoelectric."]}, "run_times": {"this_property": ["r²SCAN+SOC single point with band energies, 6 runs (5 atoms, 100 k-points): from 12 s (bands at 12 k-points) to 28 s (bands at 15 k-points) on 4 vCPUs, summing to 2.0 min.", "r²SCAN+SOC single point with band energies (5 atoms, 100 k-points, bands at 139 k-points): 14 s on 16 vCPUs (AMD EPYC).", "Gaussian-process model of a hybrid's correction to the bands, 3 runs: 1 to 2 s each on 4 vCPUs (Intel Xeon), summing to 5 s.", "HSE06+SOC single point with band energies, 2 runs (5 atoms, 75 k-points, light settings): 45 s (bands at 20 k-points) and 47 s (bands at 25 k-points) on 16 vCPUs (AMD EPYC).", "BoltzTraP2, band interpolation and Boltzmann transport (5 atoms, 4 bands, 240 irreducible k-points): 16 s on 4 vCPUs (Intel Xeon).", "BoltzTraP2, band interpolation and search for valleys (5 atoms, 4 bands, 240 irreducible k-points): 13 s on 4 vCPUs (Intel Xeon).", "Together these used 39 vCPU-minutes."]}}